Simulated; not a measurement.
{"formula": "Na4SnS4", "space_group": "P-42_1c", "property": "lattice thermal conductivity", "of": {"temperature_K": 600}, "method": {"name": "the phonons' Boltzmann equation with three-phonon, four-phonon and isotope scattering, and wave-like tunnelling between branches, on forces from r²SCAN", "program": "The DFT code, phono3py 4.13 and FourPhonon 1.3, with our own scripts for the force constants", "known_error": "In our tests near 300 K, some in PBEsol, crystals that were too anharmonic for this method or had imaginary modes came out at 0.3 to 4 times the measured value."}, "notes": ["The crystal is taken as perfectly ordered, and any mixing of its elements on one kind of site, as in a solid solution, would usually lower the conductivity, and greatly if their masses differ widely.", "Wavevectors q are in the reciprocal axes of the conventional cell.", "The values leave out spin–orbit coupling.", "The remaining notes are on the crystal's structure and ground state.", "The gap in r²SCAN is typically 20 to 30% too narrow, by our tests."], "caution": "Some of these results are doubtful; see the notes after them.", "structure": {"cell": {"a": 7.827, "c": 6.965}, "sites": [["Na", "8e", 0.0925, 0.303, 0.4702], ["Sn", "2a", 0, 0, 0], ["S", "8e", 0.0943, 0.7605, 0.8107]], "relaxed_in": "r²SCAN", "starting_structure": "a calculated one from the Materials Project"}, "values": {"conductivity_W_per_m_K": null}, "ground_state": {"method": "r²SCAN", "program": "dft", "energy_above_hull_meV_per_atom": 0, "magnetic_order": "none"}, "notes_on_the_results": {"notes": ["The conductivity isn't settled, since in displacements as large as thermal motion's at 600 K the cubic forces are 33.5% of the harmonic ones, and we trust force constants of the lattice at rest only up to 30%. The fitted force constants give no imaginary phonon.", "Its phonons' widths are on average 10.1% of their frequencies, where we trust this perturbation theory only up to 8%. Without four-phonon scattering, whose calculated rates are unsure once they are so high, the mean width would be 6.5%. The solution itself came to 0.68 W/(m K), as a mean over directions. That and the figures below may be far off, and count as no values. In our tests, crystals that were too anharmonic mostly came out at 0.4 to 0.9 times their measured conductivities, but CuI at 4 times. The force constants were fitted to the forces in 78 randomly displaced supercells, with Born charges found by perturbation theory with r²SCAN.", "By direction, the solution came to 0.66 W/(m K) in the plane of a and b, and 0.72 along c.", "The heat capacity is 1.72 MJ/(m³ K). In displacements as large as classical thermal motion's, the cubic forces are 33% of the harmonic ones. The strongest bonds set that figure, which says little of a loosely held atom. Over all the modes, most of which carry little heat, the phonons' widths are on average 10.1% of their frequencies, and would be 6.5% without four-phonon scattering. Four-phonon collisions make 21% of the scattering of those that carry the heat.", "Half of the heat is carried by phonons below 33 cm⁻¹, and nine tenths below 148, in a spectrum that reaches 368 and whose widest gap runs from 261 to 329. Half is carried by free paths of over 5.2 nm, in modes that hold 0.84% of the heat capacity. Half is carried by phonons that are faster than 2.0 km/s, and half by those that live longer than 2.1 ps. These medians follow whichever modes still carry the heat, so more scattering can raise them.", "By frequency, in steps of 20 cm⁻¹ from zero, the shares of the heat are 15, 43, 16, 7, 2, 3, 3, 2, 2 and 2%, with 5% above 200. By branch, counted from the lowest at each wavevector, the first 6 carry 26, 27, 20, 2, 4 and 2%, and the other 48 together 18%.", "These are the 8 modes with the largest shares of the heat on this mesh of 441 wavevectors, each with its number of equivalent wavevectors, its frequency, speed and lifetime, and their joint share: branch 2 at q = (1/7, 0, 0), ×4, 14 cm⁻¹, 2.3 km/s, 22 ps, 5.7%; branch 3 at q = (0, 0, 1/9), ×2, 25 cm⁻¹, 4.7 km/s, 12 ps, 5.4%; branch 1 at q = (1/7, 0, 1/9), ×8, 17 cm⁻¹, 2.0 km/s, 11 ps, 3.6%; branch 3 at q = (1/7, 0, 1/9), ×8, 31 cm⁻¹, 3.6 km/s, 3.4 ps, 3.5%; branch 2 at q = (1/7, 0, 1/9), ×8, 20 cm⁻¹, 2.5 km/s, 6.0 ps, 2.8%; branch 1 at q = (1/7, 0, 0), ×4, 10 cm⁻¹, 1.9 km/s, 15 ps, 2.5%; branch 2 at q = (1/7, 1/7, 1/9), ×8, 24 cm⁻¹, 2.5 km/s, 5.6 ps, 2.4%; branch 3 at q = (1/7, 0, 0), ×4, 24 cm⁻¹, 3.7 km/s, 3.4 ps, 2.3%. The modes nearest Γ also stand for the longer waves that the mesh misses, so their shares, and those of the lowest frequencies, depend on the mesh. The four-phonon rates are sampled at random, so the lifetime and share of a mode that is scattered mostly that way can be far off.", "It would be 15% higher without four-phonon scattering, the same with one isotope of each element, and the same by relaxation times. Tunnelling between modes gives 48% of it, or 0.32 W/(m K), which is left out of the shares of the heat above. Our own correction for the longest sound waves, which phono3py's mesh samples poorly, gives 7% of the conductivity. In grains of 100 nm, whose walls scatter every phonon, it is 0.64 W/(m K), or 94% as much. That includes 0.32 W/(m K) of tunnelling, which was calculated again with the walls' scattering added to the modes' widths. Of the heat in those grains, tunnelling aside, half is carried below 37 cm⁻¹ and nine tenths below 159, and the lowest three branches carry 70%. With tunnelling, the conductivity within such a grain is 0.62 W/(m K) along a, 0.62 along b and 0.67 along c. Tunnelling isn't calculated again for the mean values without four-phonon scattering and with one isotope of each element, but is held at 0.32 W/(m K).", "By the fitted force constants, the lowest optical mode at Γ is 58 cm⁻¹, moving the atoms mostly perpendicular to c, with 47% of its kinetic energy on Sn, 39% on S and 15% on Na; and the lowest mode of the waves that double the cell, at Z, is 20 cm⁻¹, moving the atoms mostly perpendicular to c, with 37% of its kinetic energy on Sn, 36% on S and 27% on Na. Under 40 cm⁻¹ the fit can be off by tens of cm⁻¹, and can hide a weak instability. A mode can be low because its atoms are heavy, so these shares needn't show which atom is held most loosely.", "At 600 K its phonons are strongly damped. Heat then also shifts their frequencies, which is left out, and can change the value by a third or more.", "A separate calculation of its harmonic spectrum, by frozen waves, found no imaginary mode at its own wavevectors."]}, "run_times": {"this_property": ["Drawing of randomly displaced supercells: 2 s on 4 vCPUs (Intel Xeon).", "r²SCAN single point, 82 runs: from 8 s (54 atoms, 6 k-points) to 29 s (90 atoms, 9 k-points) on 16 vCPUs (AMD EPYC), summing to 20 min.", "r²SCAN DFPT permittivity and Born charges with their ground state (18 atoms, 36 k-points, further k-points of its own for the field's response): 15 s on 16 vCPUs (AMD EPYC).", "phono3py and FourPhonon, phonon Boltzmann transport with three-phonon scattering and randomly sampled four-phonon processes, after a fit of force constants to given forces (18 atoms, 441 three-phonon q-points): 3.9 min on 16 vCPUs (AMD EPYC).", "Together these used 6.5 vCPU-hours."]}}